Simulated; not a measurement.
{"formula": "Ti2Co2Ir2GaAl", "space_group": "P-4m2", "property": "surface energy and work function", "of": {"face": "(0 0 1)", "termination": "half a plane of TiGa, with CoIr at 1.51 Å beneath it as cut"}, "method": {"name": "r²SCAN on a slab", "program": "dft", "known_error": "In our r²SCAN tests on four faces of Fe and Ni, work functions were 0.25 to 1.0 eV too low, and Fe's mean surface energy matched measurement; other magnets' are untested."}, "notes": ["The slab was started in the crystal's magnetic order, and no other was tried at the face.", "The surface stress is rough: in our test on one face of a metal, it went from 0.8 to 1.9 N/m with the mesh and the thickness.", "The moments are sizes, for each element's outermost atoms, however deep those lie. Each is within a sphere whose radius is about 0.4 of its atom's shortest bond, so a change in that bond at the face changes the value by that alone.", "The cut leaves half of one plane on each side, and a face that ends in a whole plane can have very different values.", "The cut breaks 16.7 Ti–Ga (2.99 to 3.01 Å), 11.1 Co–Ga (2.60 Å), 11.1 Co–Ir (3.03 Å), 11.1 Ir–Ga (2.61 Å), 11.1 Ti–Co (2.60 Å), 11.1 Ti–Ir (2.61 Å) and 5.6 Ti–Al (3.01 Å) bonds per nm², for the two new faces together.", "The slab is bare and stoichiometric. A learned potential (PET-OMat) chose its cut and starting positions, from which r²SCAN relaxed it. A reconstruction may have been missed, and no other thickness was tried.", "The values leave out spin–orbit coupling.", "The remaining notes are on the crystal's structure and ground state.", "r²SCAN can give a metal moments that are too large, or that the real one lacks, and can choose the wrong order."], "structure": {"cell": {"a": 4.235, "c": 6.01}, "sites": [["Ti", "1a", 0, 0, 0], ["Ti", "1c", 0.5, 0.5, 0.5], ["Co", "2g", 0, 0.5, 0.2502], ["Ir", "2g", 0, 0.5, 0.7467], ["Ga", "1b", 0.5, 0.5, 0], ["Al", "1d", 0, 0, 0.5]], "relaxed_in": "r²SCAN", "starting_structure": "a calculated one from the Open Quantum Materials Database", "slab": {"atoms": 32, "thickness_A": 12.0, "surface_cell": {"a": 5.99, "b": 5.99, "gamma": 90.0}}}, "values": {"surface_energy_J_per_m2": 2.8, "work_function_eV": 3.64, "tensile_surface_stress_averaged_over_directions_N_per_m": 3.6, "outer_atoms_move_out_from_slab_middle_A": {"Ti": -0.19, "Ga": -0.13}, "moment_within_spheres_of_topmost_atoms_μB": {"Co": 1.58}, "their_moment_within_spheres_in_the_crystal_μB": {"Co": 1.44}}, "ground_state": {"method": "r²SCAN", "program": "dft", "energy_above_hull_meV_per_atom": 0, "magnetic_order": "antiferromagnetic"}, "notes_on_the_results": {"notes": ["Another cut of this face gives 2.69 J/m², as the mean of its two sides."]}, "run_times": {"this_property": ["The learned potential PET-OMat, first guess at the structure, which DFT may not use (8 atoms): 11 s on 4 vCPUs (AMD EPYC).", "The learned potential PET-OMat, screening and relaxations of candidate slabs, 4 runs (at most 96 atoms): from 20 s (1 face) to 2.2 min (13 faces) on 16 vCPUs (AMD EPYC), summing to 3.7 min.", "r²SCAN relaxation in a fixed cell, 5 runs (spin-polarised, cell with vacuum): from 45 s (16 atoms, 81 k-points, 5 steps) to 3.8 min (32 atoms, 49 k-points, 6 steps) on 16 vCPUs, summing to 10 min.", "r²SCAN single point, 9 runs (spin-polarised): from 55 s (8 atoms, 1,872 k-points) to 6.8 min (24 atoms, 104 k-points, cell with vacuum) on 16 vCPUs, summing to 19 min.", "Together these used 8.9 vCPU-hours.", "These runs were for 5 cuts of its faces together."]}}